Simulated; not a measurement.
{"formula": "Na3PSe4", "space_group": "I-43m", "property": "elastic stiffness", "method": {"name": "r²SCAN, from the stresses under strains of about 1% with the atoms relaxed, at 0 K", "program": "dft", "known_error": "In our tests of r²SCAN on semiconductors and insulators without moments, the bulk modulus was typically 6% from the measured one (167 crystals), and the shear modulus 4%, mostly too high (57)."}, "notes": ["The constants are the independent ones, in Voigt's notation.", "The first three moduli are a polycrystal's, as Hill's means of Reuss's and Voigt's bounds, and they give the sound speeds and the Debye temperature. The hydrostatic bulk modulus is a single crystal's, in the limit of zero pressure. The minimum conductivity is Cahill's estimate of what vibrations alone would carry in the same solid fully disordered, at high temperature, and isn't the crystal's.", "An elastically stable crystal can still have unstable vibrations.", "The remaining notes are on the crystal's structure and ground state.", "The gap in r²SCAN is typically 20 to 30% too narrow, by our tests."], "caution": "Some of these results are doubtful; see the notes after them.", "structure": {"cell": {"a": 7.306}, "sites": [["Na", "6b", 0, 0.5, 0.5], ["P", "2a", 0, 0, 0], ["Se", "8c", 0.1758, 0.1758, 0.1758]], "relaxed_in": "r²SCAN", "starting_structure": "a calculated one from the Materials Project"}, "values": {"bulk_modulus_GPa": 23.3, "shear_modulus_GPa": 6.4, "young_modulus_GPa": 17.6, "poisson_ratio": 0.37, "elastically_stable": true, "elastic_constants_GPa": {"C11": 40.8, "C12": 14.6, "C44": 3.8}, "density_g_per_cm3": 3.54, "hydrostatic_bulk_modulus_GPa": 23.3, "bulk_modulus_bounds_GPa": [23.3, 23.3], "shear_modulus_bounds_GPa": [5.3, 7.5], "universal_anisotropy_index": 2.1, "bulk_over_shear_modulus": 3.64, "young_moduli_along_x_y_z_GPa": [33.1, 33.1, 33.1], "linear_compressibilities_along_x_y_z_per_TPa": [14.3, 14.3, 14.3], "longitudinal_sound_speed_km_per_s": 3.0, "transverse_sound_speed_km_per_s": 1.35, "mean_sound_speed_km_per_s": 1.52, "debye_temperature_K": 156, "minimum_lattice_thermal_conductivity_W_per_m_K": 0.38}, "ground_state": {"method": "r²SCAN", "program": "dft", "energy_above_hull_meV_per_atom": 0, "magnetic_order": "none"}, "notes_on_the_results": {"notes": ["The crystal is so anisotropic that its polycrystal's shear modulus, and what follows from that, is only a rough guide."]}, "run_times": {"this_property": ["r²SCAN relaxation in a fixed cell for the elastic constants, 3 runs (8 atoms, 5×5×5 k-mesh): from 8 s (2 steps) to 42 s (5 steps) on 4 vCPUs (AMD EPYC), summing to 87 s."]}}